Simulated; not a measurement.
{"formula": "SrAuSi3", "space_group": "I4mm", "property": "relaxed structure and ground state", "method": {"name": "BEEF-vdW", "program": "VASP 6.6.1", "in_general": "The crystal is relaxed with density functional theory in VASP, a plane-wave PAW code, using BEEF-vdW, a nonlocal van der Waals functional that was trained on molecules, solids and surfaces, with spin. DFT starts from a learned potential's guess (PET-MAD or PET-OMat) where that lies near the starting structure, and from the starting structure too where the guess goes far. A few collinear magnetic orders are tried wherever a moment survives, and the relaxation keeps the starting symmetry unless such an order lowers it. All this is at 0 K, for perfectly ordered crystals, without zero-point energy, spin–orbit coupling or a Hubbard U. VASP gives the energies, forces and stresses, and our own optimiser moves the atoms and the cell, with the stress corrected for the finite cutoff."}, "structure": {"cell": {"a": 4.463, "c": 9.956}, "sites": [["Sr", "2a", 0, 0, 0], ["Au", "2a", 0, 0, 0.369], ["Si", "2a", 0, 0, 0.625], ["Si", "4b", 0, 0.5, 0.2427]], "relaxed_in": "BEEF-vdW", "starting_structure": "a calculated one from the Materials Project", "before_relaxation": {"space_group": "I4mm", "cell": {"a": 4.428, "c": 9.91}, "sites": [["Sr", "2a", 0, 0, 0], ["Au", "2a", 0, 0, 0.3658], ["Si", "2a", 0, 0, 0.6205], ["Si", "4b", 0, 0.5, 0.2432]]}}, "values": {"volume_Å3_per_atom": 19.83, "density_g_per_cm3": 6.18, "formation_energy_eV_per_atom": -0.291, "band_gap_eV": 0.0, "magnetic_order": "none"}, "notes_on_the_results": {"notes": ["Relaxed SrAuSi₃: space group I4mm, 5 atoms in the primitive cell, 19.83 Å³ per atom, 6.18 g/cm³", "Neighbours: Sr has 12 Si (4 at 3.29, 4 at 3.39 and 4 at 3.40 Å) and 4 Au at 3.41 Å [1 more Si at 3.73 Å]. Au has 5 Si (1 at 2.55 and 4 at 2.56 Å) and 4 Sr at 3.41 Å. Si1 has 4 Si at 2.52 Å, 1 Au at 2.55 Å and 4 Sr at 3.39 Å [1 more Sr at 3.73 Å]. Si2 has 2 Si at 2.52 Å, 2 Au at 2.56 Å and 4 Sr (2 at 3.29 and 2 at 3.40 Å) [4 more Si at 3.16 Å].", "Formation energy: −0.291 eV per atom, from fcc Sr (space group Fm-3m), fcc Au (space group Fm-3m) and Si (space group Fd-3m).", "Magnetism: no moments survive from a start with parallel spins.", "Band gap (BEEF-vdW): none, so it is a metal. The density of states at the Fermi level, averaged over about 0.1 eV, is 0.26 per eV per atom."]}, "run_times": {"this_calculation": ["VASP, BEEF-vdW single point, 2 runs (5 atoms): 31 s (512 k-points) and 36 s (75 k-points, spin-polarised, light settings) on 16 vCPUs (AMD EPYC).", "The learned potential PET-OMat, finite-difference Hessian to precondition DFT's relaxation, 2 runs (5 atoms): 11 to 12 s each on 4 vCPUs (AMD EPYC).", "VASP, BEEF-vdW relaxation, 2 runs (5 atoms): 2.1 min (512 k-points, 4 steps) and 2.1 min (200 k-points, 3 steps) on 16 vCPUs (AMD EPYC).", "VASP, BEEF-vdW single point with band energies (5 atoms, 512 k-points, bands at 114 k-points): 69 s on 16 vCPUs (AMD EPYC).", "Together these used 1.7 vCPU-hours."]}}